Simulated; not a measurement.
{"formula": "TiV6Sn6", "space_group": "P6/mmm", "property": "Bader charges", "method": {"name": "r²SCAN, with Bader's analysis of the density", "program": "our DFT code", "known_error": "In our tests on over 100 crystals, our DFT code's and VASP's mean charges of an element differed by 0.01 e in the median, and by about 0.3 e at most, in perchlorates, where our DFT code's match a calculation with all the electrons."}, "notes": ["Sites are numbered by element in the order of the structure's list, and are given only where an element's atoms differ by 0.05 e or more.", "A Bader charge is not an oxidation state: in a salt it's usually smaller, and in an alloy it also counts how the atoms share the space.", "Our own script averages the atoms' charges, and gives any maximum of the density on a bond between two like atoms of a non-metal or metalloid to those atoms.", "Electrons between the atoms, as in an electride, count as an atom's unless the density has a maximum there.", "The values leave out spin–orbit coupling.", "The remaining notes are on the crystal's structure and ground state.", "r²SCAN puts grey tin, the reference for Sn, about 0.1 eV per atom too far below white tin, the metal (against the real difference in Mehl et al., arXiv:2010.07168). So a metal's formation energy can be about 0.1 eV too high for each Sn atom, as our fit to measured intermetallics also finds, with a wide scatter. That changes its energy above the hull only where elemental Sn is a competing phase."], "caution": "The crystal's structure or ground state is in some doubt; see the notes after the results.", "structure": {"cell": {"a": 5.433, "c": 9.239}, "sites": [["Ti", "1a", 0, 0, 0], ["V", "6i", 0.5, 0, 0.2476], ["Sn", "2c", "1/3", "2/3", 0], ["Sn", "2d", "1/3", "2/3", 0.5], ["Sn", "2e", 0, 0, 0.3087]], "relaxed_in": "r²SCAN", "starting_structure": "a guess, made by putting other elements into another crystal's structure, and relaxing or resizing it with learned potentials"}, "values": {"mean_charges_e": {"Ti": 1.21, "V": 0.56, "Sn": -0.77}, "charges_of_unlike_sites_e": {"Sn1": -1.01, "Sn2": -0.45, "Sn3": -0.84}, "mean_basin_volumes_Å3": {"Ti": 13.1, "V": 12.6, "Sn": 24.6}}, "ground_state": {"method": "r²SCAN", "program": "our DFT code", "energy_above_hull_meV_per_atom": 12, "magnetic_order": "ferrimagnetic"}, "notes_on_the_results": {"notes": ["The remaining notes are on the crystal's structure and ground state.", "Only some starts reach its moments, and DFT often gives such a metal moments that the real one lacks, so this one's may not be real.", "A distortion to a lower symmetry strains the crystal by up to 0.4%, which is averaged out in the structure that is given."]}, "run_times": {"this_property": ["Our DFT code, r²SCAN single point with Bader charges (26 atoms, 192 k-points, spin-polarised): 54 min on 4 vCPUs (Intel Xeon)."]}}